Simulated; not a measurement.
{"formula": "Dy2O3", "space_group": "Ia-3", "property": "point defect", "of": {"defect": "interstitial Zn"}, "method": {"name": "HSE06 supercell at one k-point, with the atoms relaxed from where r²SCAN left them after a search in PBEsol, and corrected for its size, with r²SCAN's changes of energy in a larger supercell of 160 atoms", "program": "VASP 6.6.1, with our DFT code for the band gap and the permittivities, and pydefect 0.10.1 for the correction", "known_error": "This sort of defect wasn't checked systematically, but donors' levels deeper than 0.1 eV were 0.3 eV from measured ones on average, and anion vacancies' 0.5 eV; those tests had no larger supercell and no relaxation in the hybrid. This method failed a later check on impurities of many sorts, though it would have passed without the cases in Ge. It missed 11 of 52 measured levels, and we allowed at most a fifth. With each missed one put at a band edge, it was off by 17% of the gap on average, and a guess of mid-gap by 24%. That leaves out 54 more, which it hadn't settled or hadn't been run for. Of the 33 in hosts other than Ge it missed 2, and was off by 9%, against that guess's 24%."}, "notes": ["Each charge's spin was chosen at a k-point that splits degenerate levels, and in PBEsol unless another came close there, so a higher one may be the true one. Only its likeliest places were calculated, so a lower one may have been missed. Only the nearest neighbours are listed, so longer bonds may be left out.", "The remaining notes are on the crystal's structure and ground state.", "Dy is calculated as trivalent, with its 4f electrons held in the core, so their moment and levels are left out. Its PAW file is pslibrary's, regenerated with an added f projector that was set by agreement with VASP.", "The gap in r²SCAN is usually too narrow, but the 4f levels that are left out, above all Pr's and Tb's, can really lie inside a wide gap, and make the real one narrower still."], "caution": "Some of these results are doubtful; see the notes after them.", "values": {"host_band_gap_eV": 5.48, "stable_charges": [2, 0, -1, -2], "transition_levels": [{"charges": "+2/0", "above_valence_band_eV": 4.31, "below_conduction_band_eV": 1.17}, {"charges": "0/-1", "above_valence_band_eV": 4.89, "below_conduction_band_eV": 0.6}, {"charges": "-1/-2", "above_valence_band_eV": 5.26, "below_conduction_band_eV": 0.22}]}, "structure": {"cell": {"a": 10.598}, "sites": [["Dy", "8a", 0, 0, 0], ["Dy", "24d", 0.2825, 0, 0.25], ["O", "48e", 0.0986, 0.141, 0.6295]], "relaxed_in": "r²SCAN", "starting_structure": "a calculated one from the Materials Project"}, "ground_state": {"method": "r²SCAN", "program": "our DFT code", "energy_above_hull_meV_per_atom": 0, "magnetic_order_without_4f_moments": "none"}, "notes_on_the_results": {"notes": ["Charges from +2 to −2 were calculated, in a supercell of 80 atoms whose images lie 10.6 Å apart. There, at one mean-value k-point, away from Γ, VASP relaxed 14 defect structures with PBEsol, and then, with r²SCAN, the best at each charge that the defect held. A relaxation stops, often at its first step in the second functional, once it is predicted to gain under 4 meV more in the first or 8 meV in the second, and that gain is counted. One that runs out of steps may have up to 50 meV left. The size correction (after Kumagai and Oba) uses a static permittivity of 12.8.", "VASP then relaxed the perfect cell and five of the defect's structures in HSE06, on the same lattice. The perfect cell's atoms moved by up to 0.01 Å, which gained 0.01 eV, and the defect's structures were given the same moves beforehand. The valence-band top is the perfect cell's highest level, moved by r²SCAN's step from its k-point to the true top, and the gap of 5.5 eV is HSE06's by our DFT code. The 4f electrons of Dy are held in the core, so any band edge, level or trapping that they would bring is left out.", "With r²SCAN, VASP also relaxed the states that are stable or nearly so in a larger supercell, of 160 atoms whose images lie 15.0 Å apart, and corrected them likewise. That changed their energies by −0.01 eV at +2, −0.01 eV at +1, −0.03 eV at 0, −0.05 eV at −1 and −0.07 eV at −2. HSE06 wasn't run in that cell, and its energies at those charges are given the same changes.", "As the Fermi level rises through the gap, the defect's charge goes from +2 to 0, then −1, then −2. (+2/0) lies 4.31 eV above the valence-band top and 1.17 eV below the conduction-band bottom. It takes more than one electron at once (negative U), and there the charge +1 lies 0.35 eV higher. (0/−1) lies 4.89 eV above the valence-band top and 0.60 eV below the conduction-band bottom. (−1/−2) lies 5.26 eV above the valence-band top and 0.22 eV below the conduction-band bottom.", "Counting from the valence-band top, the study from r²SCAN's energies, in the same gap, has (+2/0) at 4.20 eV; (0/−1) at 4.85 eV; (−1/−2) at 5.26 eV.", "At a charge of +2, it has 4 O at 1.91 to 2.06 Å. At a charge of 0, it has 6 O at 2.45 to 2.51 Å and 6 Dy at 2.74 to 2.77 Å. At a charge of −1, with one unpaired electron and 70% of the atoms' spin on one Zn and six Dy, it has 6 O at 2.51 to 2.54 Å and 6 Dy at 2.72 Å. At a charge of −2, it has 2 O at 2.02 Å.", "The defect's own relaxation in HSE06 gained 0.01 eV at +2, 0.02 eV at +1, 0.01 eV at 0, 0.01 eV at −1 and 0.02 eV at −2.", "The following capture's numbers are only for information, and aren't settled, since one of its two states isn't counted as stable. At a charge of 0 the defect can capture a hole from the valence-band top, which frees 3.96 eV. The atoms then rearrange, by 32.8 amu^½ Å in mass-weighted distance, and give 1.32 eV to phonons, so the emission peaks at 2.65 eV. Of that relaxation, 0.32 eV is the correction for the cell's size, mostly for the ions' polarisation beyond it. The motion and its forces are only those within the cell. An atom moves by 1.5 Å or more, so that distance is too long if a like site lies nearer. By the forces that set off that motion, the phonons' mean energy is 52 meV, and so the Huang–Rhys factor is 25. That makes the band 0.62 eV wide at half its height in the cold, and 0.70 eV at 300 K. The two states' parabolas cross 1.3 eV up, which is the classical barrier to capture without light. Any error in HSE06's gap passes into these energies. This capture is at the level (+1/0), 3.96 eV above the valence-band top and 1.52 eV below the conduction-band bottom. That isn't among the levels above, since the state at a charge of +1 misses being stable by 0.35 eV where it comes nearest. In that state, with one unpaired electron and 45% of the atoms' spin on one Zn and one Dy, it has 2 O at 1.92 Å.", "That near the conduction-band bottom, and at so high a charge, (−1/−2) may not lie in the gap at all, given the error of the correction for the cell's size.", "HSE06 often makes so wide a gap too narrow, by a few tenths of an eV or, in the widest, by over 2 eV, so levels may lie further from one edge or both than is given, and one just inside the true gap may be missed.", "The functionals r²SCAN, HSE06 and DD-RSH-CAM agree that this defect can turn positive (a donor level) or negative (an acceptor level), and that it is stable at a charge of +2, 0, −1 and −2. A level counts here however deep it is, and needn't dope the crystal. Of the levels that can be compared, (−1/−2) differs most: r²SCAN, HSE06 and DD-RSH-CAM put it 96%, 96% and 90% of the way up their gaps, and differ by 6% of the gap. These results aren't independent: each hybrid starts from r²SCAN's structures and spins and tries no other charge, and r²SCAN takes HSE06's band edges.", "Across a series of dopants between the atoms in this crystal, r²SCAN, HSE06 and DD-RSH-CAM mostly agree on the trend of the levels that all three give as values. Among 8 dopants, 32 pairs of those levels have the same charges and lie at least 5% of the gap apart in some functional, and all three put 27 of these pairs in the same order. That leaves out any level that one of them doesn't settle, on which they may agree less. On whether a dopant can turn positive, negative, both or neither anywhere in the gap, they agree for 7 of the 7 whose stable charges all three give.", "The remaining notes are on the crystal's structure and ground state.", "Only estimates put some other structures of this formula higher, so one may still be lower. They rest partly on a stored DFT result in VASP's r²SCAN+rVV10, shifted by a fit to the scale of our DFT code's r²SCAN, and partly on a structure that a learned potential relaxed, and DFT didn't."]}, "run_times": {"this_property": ["Our DFT code, r²SCAN single point (40 atoms, 3×3×3 k-mesh): 10 s on 4 vCPUs (AMD EPYC).", "Our DFT code, HSE06 single point with band energies (40 atoms, 2×2×2 k-mesh, bands at 2 k-points): 2.6 min on 16 vCPUs (AMD EPYC).", "Our DFT code, r²SCAN single point with band energies (40 atoms, 32 k-points, bands at 4 k-points): 18 s on 4 vCPUs (AMD EPYC).", "Our DFT code, r²SCAN DFPT Γ-point phonons, permittivity and Born charges with their ground state (40 atoms, 3×3×3 k-mesh): 9.3 min on 16 vCPUs (AMD EPYC).", "pydefect, finite-size charge corrections, 25 runs: 2 to 3 s each on 4 vCPUs (AMD EPYC), summing to 63 s.", "Its runs, timed or not, include those on the perfect crystal, and the semilocal search for the defect's structures."]}}